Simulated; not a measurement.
{"series": "Core levels of compounds of Ni, as free molecules", "what_changes": "the ligands", "about": "These values are gathered from the members' own records, and the series may have further members that aren't given here. A pair of members is compared in the methods that have both. The methods disagree on it if two put it in opposite orders, each by more than any stated margin, and it's otherwise too close to tell if one is within that margin. Signs are counted likewise. A percentage is null where the mean size is within the margin. Agreement between methods doesn't show that they're right.", "quantities": [{"quantity": "Ni 2p3/2 binding energy from the vacuum level, in eV", "methods_and_checks": ["Plane-wave PAW DFT in VASP 6.6.1, as the difference of total energies with and without a core hole, corrected on a surface for the hole's periodic images. Each functional takes the same structure, which r²SCAN+rVV10 in our DFT code relaxed, mostly from a learned potential's proposal. Each element's binding energies are tied to one measured line, so the functionals' agreement on their size shows little, and it's their changes between members that test them. The runs have a frozen core, and on our test molecules r²SCAN's 2p shifts of Al, Si, P and S were on average 6 to 7% larger than all-electron PySCF's, by up to 0.6 eV, and some metals' were off by as large a share or more. A small shift whose initial- and final-state parts nearly cancel can be off by a larger one. A member with unlike atoms of an element gives the sort that its note names. Unless the quantity names an element, that atom can be of another element from one member to the next, as the one that binds comes first. Outside metals each face has its own zero, its vacuum level, so a change of binding energy between faces includes that of their potentials, and spectra wouldn't show it as it stands. Members can differ in their site and coverage, and their own records have the known errors."], "members": [{"member": "Ni(CO)4", "note": "2p3/2 of Ni bonded to 4 C; its sort is unchecked against measurements", "r²SCAN": 861.82, "HSE06": 861.82, "RPBE": 861.64, "PBEsol": 861.77}, {"member": "Ni(PF3)4", "note": "2p3/2 of Ni bonded to 4 P; its sort is unchecked against measurements", "r²SCAN": 862.04, "HSE06": 862.26, "RPBE": 861.73, "PBEsol": 861.83}, {"member": "Ni(acac)2", "note": "2p3/2 of Ni bonded to 4 O; its own record has a doubt; its sort is unchecked against measurements", "r²SCAN": 859.79, "HSE06": 861.08, "RPBE": 859.38, "PBEsol": 859.42}, {"member": "Ni(dmap)2", "note": "2p3/2 of Ni bonded to 2 O and 2 N; its own record has a doubt; its sort is unchecked against measurements", "r²SCAN": 859.04, "HSE06": 860.19, "RPBE": 858.63, "PBEsol": 858.69}, {"member": "Ni(dmamp)2", "note": "2p3/2 of Ni bonded to 2 O and 2 N; its own record has a doubt; its sort is unchecked against measurements", "r²SCAN": 859.0, "HSE06": 860.15, "RPBE": 858.58, "PBEsol": 858.65}], "agreement": {"margin": 0.1, "all methods": {"on_each_member's_sign": {"agree": 5, "disagree": 0}, "on_each_pair's_order": {"agree": 8, "disagree": 0, "too_close_to_tell": 2}}, "HSE06 against r²SCAN": {"on_each_member's_sign": {"agree": 5, "disagree": 0}, "on_each_pair's_order": {"agree": 9, "disagree": 0, "too_close_to_tell": 1}, "mean_difference": 0.762, "mean_absolute_difference_as_percent_of_the_mean_size": 0.1, "mean_absolute_difference_in_changes_between_members_as_percent_of_their_mean_size": 39.6}, "RPBE against r²SCAN": {"on_each_member's_sign": {"agree": 5, "disagree": 0}, "on_each_pair's_order": {"agree": 8, "disagree": 0, "too_close_to_tell": 2}, "mean_difference": -0.346, "mean_absolute_difference_as_percent_of_the_mean_size": 0.0, "mean_absolute_difference_in_changes_between_members_as_percent_of_their_mean_size": 6.5}, "PBEsol against r²SCAN": {"on_each_member's_sign": {"agree": 5, "disagree": 0}, "on_each_pair's_order": {"agree": 8, "disagree": 0, "too_close_to_tell": 2}, "mean_difference": -0.266, "mean_absolute_difference_as_percent_of_the_mean_size": 0.0, "mean_absolute_difference_in_changes_between_members_as_percent_of_their_mean_size": 8.8}}}, {"quantity": "C 1s binding energy from the vacuum level, in eV", "methods_and_checks": ["Plane-wave PAW DFT in VASP 6.6.1, as the difference of total energies with and without a core hole, corrected on a surface for the hole's periodic images. Each functional takes the same structure, which r²SCAN+rVV10 in our DFT code relaxed, mostly from a learned potential's proposal. Each element's binding energies are tied to one measured line, so the functionals' agreement on their size shows little, and it's their changes between members that test them. The runs have a frozen core, and on our test molecules r²SCAN's 2p shifts of Al, Si, P and S were on average 6 to 7% larger than all-electron PySCF's, by up to 0.6 eV, and some metals' were off by as large a share or more. A small shift whose initial- and final-state parts nearly cancel can be off by a larger one. A member with unlike atoms of an element gives the sort that its note names. Unless the quantity names an element, that atom can be of another element from one member to the next, as the one that binds comes first. Outside metals each face has its own zero, its vacuum level, so a change of binding energy between faces includes that of their potentials, and spectra wouldn't show it as it stands. Members can differ in their site and coverage, and their own records have the known errors."], "members": [{"member": "Ni(CO)4", "note": "1s of C bonded to O and Ni; its sort is unchecked against measurements", "r²SCAN": 294.02, "HSE06": 294.38, "RPBE": 293.67, "PBEsol": 294.01}, {"member": "Ni(acac)2", "note": "1s of C bonded to 3 H and C; its sort is unchecked against measurements", "r²SCAN": 290.53, "HSE06": 290.6, "RPBE": 290.44, "PBEsol": 290.53}, {"member": "Ni(dmap)2", "note": "1s of C bonded to H, O and 2 C; its sort is unchecked against measurements", "r²SCAN": 291.0, "HSE06": 291.05, "RPBE": 290.89, "PBEsol": 291.07}, {"member": "Ni(dmamp)2", "note": "1s of C bonded to O and 3 C; its sort is unchecked against measurements", "r²SCAN": 291.04, "HSE06": 291.12, "RPBE": 290.94, "PBEsol": 291.15}], "agreement": {"margin": 0.1, "all methods": {"on_each_member's_sign": {"agree": 4, "disagree": 0}, "on_each_pair's_order": {"agree": 5, "disagree": 0, "too_close_to_tell": 1}}, "HSE06 against r²SCAN": {"on_each_member's_sign": {"agree": 4, "disagree": 0}, "on_each_pair's_order": {"agree": 5, "disagree": 0, "too_close_to_tell": 1}, "mean_difference": 0.14, "mean_absolute_difference_as_percent_of_the_mean_size": 0.0, "mean_absolute_difference_in_changes_between_members_as_percent_of_their_mean_size": 8.9}, "RPBE against r²SCAN": {"on_each_member's_sign": {"agree": 4, "disagree": 0}, "on_each_pair's_order": {"agree": 5, "disagree": 0, "too_close_to_tell": 1}, "mean_difference": -0.162, "mean_absolute_difference_as_percent_of_the_mean_size": 0.1, "mean_absolute_difference_in_changes_between_members_as_percent_of_their_mean_size": 7.5}, "PBEsol against r²SCAN": {"on_each_member's_sign": {"agree": 4, "disagree": 0}, "on_each_pair's_order": {"agree": 5, "disagree": 0, "too_close_to_tell": 1}, "mean_difference": 0.0425, "mean_absolute_difference_as_percent_of_the_mean_size": 0.0, "mean_absolute_difference_in_changes_between_members_as_percent_of_their_mean_size": 4.1}}}, {"quantity": "O 1s binding energy from the vacuum level, in eV", "methods_and_checks": ["Plane-wave PAW DFT in VASP 6.6.1, as the difference of total energies with and without a core hole, corrected on a surface for the hole's periodic images. Each functional takes the same structure, which r²SCAN+rVV10 in our DFT code relaxed, mostly from a learned potential's proposal. Each element's binding energies are tied to one measured line, so the functionals' agreement on their size shows little, and it's their changes between members that test them. The runs have a frozen core, and on our test molecules r²SCAN's 2p shifts of Al, Si, P and S were on average 6 to 7% larger than all-electron PySCF's, by up to 0.6 eV, and some metals' were off by as large a share or more. A small shift whose initial- and final-state parts nearly cancel can be off by a larger one. A member with unlike atoms of an element gives the sort that its note names. Unless the quantity names an element, that atom can be of another element from one member to the next, as the one that binds comes first. Outside metals each face has its own zero, its vacuum level, so a change of binding energy between faces includes that of their potentials, and spectra wouldn't show it as it stands. Members can differ in their site and coverage, and their own records have the known errors."], "members": [{"member": "Ni(CO)4", "note": "1s of O bonded to C; its sort is unchecked against measurements", "r²SCAN": 540.29, "HSE06": 540.3, "RPBE": 540.08, "PBEsol": 540.31}, {"member": "Ni(acac)2", "note": "1s of O bonded to C and Ni; its sort is unchecked against measurements", "r²SCAN": 537.08, "HSE06": 537.03, "RPBE": 536.96, "PBEsol": 537.21}, {"member": "Ni(dmap)2", "note": "1s of O bonded to C and Ni; its sort is unchecked against measurements", "r²SCAN": 535.14, "HSE06": 535.08, "RPBE": 535.07, "PBEsol": 535.35}, {"member": "Ni(dmamp)2", "note": "1s of O bonded to C and Ni; its sort is unchecked against measurements", "r²SCAN": 535.01, "HSE06": 534.95, "RPBE": 534.93, "PBEsol": 535.22}], "agreement": {"margin": 0.1, "all methods": {"on_each_member's_sign": {"agree": 4, "disagree": 0}, "on_each_pair's_order": {"agree": 6, "disagree": 0}}, "HSE06 against r²SCAN": {"on_each_member's_sign": {"agree": 4, "disagree": 0}, "on_each_pair's_order": {"agree": 6, "disagree": 0}, "mean_difference": -0.04, "mean_absolute_difference_as_percent_of_the_mean_size": 0.0, "mean_absolute_difference_in_changes_between_members_as_percent_of_their_mean_size": 1.2}, "RPBE against r²SCAN": {"on_each_member's_sign": {"agree": 4, "disagree": 0}, "on_each_pair's_order": {"agree": 6, "disagree": 0}, "mean_difference": -0.12, "mean_absolute_difference_as_percent_of_the_mean_size": 0.0, "mean_absolute_difference_in_changes_between_members_as_percent_of_their_mean_size": 2.6}, "PBEsol against r²SCAN": {"on_each_member's_sign": {"agree": 4, "disagree": 0}, "on_each_pair's_order": {"agree": 6, "disagree": 0}, "mean_difference": 0.143, "mean_absolute_difference_as_percent_of_the_mean_size": 0.0, "mean_absolute_difference_in_changes_between_members_as_percent_of_their_mean_size": 3.7}}}, {"quantity": "N 1s binding energy from the vacuum level, in eV", "methods_and_checks": ["Plane-wave PAW DFT in VASP 6.6.1, as the difference of total energies with and without a core hole, corrected on a surface for the hole's periodic images. Each functional takes the same structure, which r²SCAN+rVV10 in our DFT code relaxed, mostly from a learned potential's proposal. Each element's binding energies are tied to one measured line, so the functionals' agreement on their size shows little, and it's their changes between members that test them. The runs have a frozen core, and on our test molecules r²SCAN's 2p shifts of Al, Si, P and S were on average 6 to 7% larger than all-electron PySCF's, by up to 0.6 eV, and some metals' were off by as large a share or more. A small shift whose initial- and final-state parts nearly cancel can be off by a larger one. A member with unlike atoms of an element gives the sort that its note names. Unless the quantity names an element, that atom can be of another element from one member to the next, as the one that binds comes first. Outside metals each face has its own zero, its vacuum level, so a change of binding energy between faces includes that of their potentials, and spectra wouldn't show it as it stands. Members can differ in their site and coverage, and their own records have the known errors."], "members": [{"member": "Ni(dmap)2", "note": "1s of N bonded to 3 C and Ni; its sort is unchecked against measurements", "r²SCAN": 405.45, "HSE06": 405.57, "RPBE": 405.42, "PBEsol": 405.65}, {"member": "Ni(dmamp)2", "note": "1s of N bonded to 3 C and Ni; its sort is unchecked against measurements", "r²SCAN": 405.39, "HSE06": 405.47, "RPBE": 405.36, "PBEsol": 405.59}], "agreement": {"margin": 0.1, "all methods": {"on_each_member's_sign": {"agree": 2, "disagree": 0}, "on_each_pair's_order": {"agree": 0, "disagree": 0, "too_close_to_tell": 1}}, "HSE06 against r²SCAN": {"on_each_member's_sign": {"agree": 2, "disagree": 0}, "on_each_pair's_order": {"agree": 0, "disagree": 0, "too_close_to_tell": 1}, "mean_difference": 0.1, "mean_absolute_difference_as_percent_of_the_mean_size": 0.0, "mean_absolute_difference_in_changes_between_members_as_percent_of_their_mean_size": null}, "RPBE against r²SCAN": {"on_each_member's_sign": {"agree": 2, "disagree": 0}, "on_each_pair's_order": {"agree": 0, "disagree": 0, "too_close_to_tell": 1}, "mean_difference": -0.03, "mean_absolute_difference_as_percent_of_the_mean_size": 0.0, "mean_absolute_difference_in_changes_between_members_as_percent_of_their_mean_size": null}, "PBEsol against r²SCAN": {"on_each_member's_sign": {"agree": 2, "disagree": 0}, "on_each_pair's_order": {"agree": 0, "disagree": 0, "too_close_to_tell": 1}, "mean_difference": 0.2, "mean_absolute_difference_as_percent_of_the_mean_size": 0.0, "mean_absolute_difference_in_changes_between_members_as_percent_of_their_mean_size": null}}}]}